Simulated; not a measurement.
{"formula": "Rb2KNbOF5", "space_group": "I4mm", "property": "band gap", "method": {"name": "HSE06, without phonons or spin–orbit coupling", "program": "dft", "known_error": "In our one test on a magnet of a 4d or 5d metal HSE06's gap was about 2 eV wider than the measured one, and in 44 magnetic insulators of 3d metals it missed by 0.7 eV on average."}, "notes": ["The least direct gap is taken within one spin.", "Excitations within a partly filled d shell can absorb light far below this gap.", "An atomic sphere holds only a third to three quarters of a 4d or 5d ion's spin.", "Coordinates of k are in the reciprocal axes of the conventional cell.", "The remaining notes are on the crystal's structure and ground state.", "r²SCAN can choose the wrong magnetic order, or give one to a crystal that really has none."], "caution": "The crystal's structure or ground state is in some doubt; see the notes after the results.", "structure": {"cell": {"a": 6.43, "c": 9.048}, "sites": [["Rb", "4b", 0, 0.5, 0], ["K", "2a", 0, 0, 0.2377], ["Nb", "2a", 0, 0, 0.7514], ["O", "2a", 0, 0, 0.9482], ["F", "2a", 0, 0, 0.516], ["F", "8c", 0.2251, 0.2251, 0.7203]], "relaxed_in": "r²SCAN", "starting_structure": "a calculated one from the Alexandria database"}, "values": {"band_gap_eV": 2.88, "gap_type": "indirect", "valence_top_at": "zone-boundary point k = (0.5, 0.5, 0.5)", "conduction_bottom_at": "Γ", "least_direct_gap_eV": 2.99, "least_direct_gap_at": "Γ", "sizes_of_the_largest_moments_within_atomic_spheres_μB": {"Nb": 0.39}}, "ground_state": {"method": "r²SCAN", "program": "dft", "energy_above_hull_meV_per_atom": 27, "band_gap_eV": 1.73, "magnetic_order": "ferromagnetic", "kind_of_order_is_decided_in_this_method": false}, "notes_on_the_results": {"notes": ["Both edges belong to the majority spin.", "The remaining notes are on the crystal's structure and ground state.", "The magnetic order is undecided, since the lowest states are too close to rank with confidence.", "The gap depends on the order: in r²SCAN and on the same k-points, another state, with opposed spins and no net moment, has a gap that is 0.06 eV wider."]}, "run_times": {"this_property": ["HSE06 single point with band energies (10 atoms, 75 k-points, bands at 6 k-points, spin-polarised): 29 s on 16 vCPUs (Intel Xeon)."]}}